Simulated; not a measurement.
{"formula": "LaGa4Am3O12", "space_group": "Pm", "property": "electric field gradients and quadrupole couplings", "method": {"name": "r²SCAN", "program": "dft", "known_error": "In our tests on 74 crystals, none a known magnet or with a U, 83 quadrupole couplings lay typically 10% from the measured ones, but small ones can be far off, and in four salts with nearly degenerate d orbitals Fe's Mössbauer splittings were mostly 1.6 to 3 times too large."}, "notes": ["The gradients are for atoms at rest. Vzz is the tensor's principal value of largest size. A coupling is the size of eQVzz/h, for the isotope's tabulated quadrupole moment Q (Stone, IAEA, INDC(NDS)-0833, 2021). A site's number counts its element's sites in the structure's order.", "Spin–orbit coupling is left out, which can move the gradients at and beside Am. In our tests it moved some heavy elements' by next to nothing, and Bi's in Bi₂Se₃ by over half.", "The gradients are those of the magnetic state, whose order, uneven filling of the orbitals or slight distortion can give a site a gradient or an asymmetry that the structure's symmetry forbids. Where it makes a site's atoms differ, the largest is given. An NQR line leaves out the hyperfine field of that order, which would split it.", "The remaining notes are on the crystal's structure and ground state.", "Nearly all the compounds of Am from which the hull is built are copies of like elements' compounds, so a missing competing phase is likelier than usual.", "A partly filled 5f shell has several states in r²SCAN, and a calculation can end in one that is up to 0.1 eV per atom above the lowest, with another gap and another ranking of the magnetic orders. In our tests against measurement, r²SCAN bound trivalent americium too weakly, by about 0.8 eV for each Am atom, and tetravalent by 0.4. So it can make americium divalent where it really isn't.", "The ground state's moments on americium are the spins alone, without the orbital moments that spin–orbit coupling brings. In trivalent americium, the usual kind, the orbital moment cancels the spin, so americium may really have no moment.", "r²SCAN puts the filled 5f levels of americium too high and the empty ones too low, so the real gap may be much wider than r²SCAN's, as it was by 1.5 to 2 eV in our tests of three dioxides.", "r²SCAN can choose the wrong magnetic order, or give one to a crystal that really has none."], "caution": "Some of these results are doubtful; see the notes after them.", "structure": {"cell": {"a": 5.436, "b": 7.771, "c": 5.479, "beta": 90.39}, "sites": [["La", "1a", 0.0035, 0, 0.0086], ["Ga", "2c", 0.0088, 0.2516, 0.5415], ["Ga", "2c", 0.509, 0.2516, 0.0397], ["Am", "1a", 0.513, 0, 0.5039], ["Am", "1b", 0.0125, 0.5, 0.0775], ["Am", "1b", 0.5055, 0.5, 0.5749], ["O", "1a", 0.0803, 0, 0.5523], ["O", "1a", 0.4489, 0, 0.0542], ["O", "1b", 0.5807, 0.5, 0.0229], ["O", "1b", 0.9387, 0.5, 0.5262], ["O", "2c", 0.2112, 0.2883, 0.8393], ["O", "2c", 0.3066, 0.284, 0.3391], ["O", "2c", 0.7091, 0.2155, 0.7393], ["O", "2c", 0.8048, 0.2201, 0.2442]], "relaxed_in": "r²SCAN", "starting_structure": "a guess, made by putting other elements into another crystal's structure, with its cell estimated from like compounds, by learned potentials and a fit to DFT's volumes"}, "values": {"sites": {"La": {"Vzz_1e21_V_per_m2": 14.8, "asymmetry": 0.59, "isotope": "139La", "quadrupole_coupling_size_MHz": 73.5, "highest_NQR_line_MHz": 15.2}, "Ga1": {"Vzz_1e21_V_per_m2": -0.26, "asymmetry": 0.19, "Vzz_axis": "at 77° to its shortest bond (to O)", "isotope": "69Ga", "quadrupole_coupling_size_MHz": 1.06, "highest_NQR_line_MHz": 0.532}, "Ga2": {"Vzz_1e21_V_per_m2": 1.14, "asymmetry": 0.96, "Vzz_axis": "towards a neighbouring O", "isotope": "69Ga", "quadrupole_coupling_size_MHz": 4.73, "highest_NQR_line_MHz": 2.7}, "Am1": {"Vzz_1e21_V_per_m2": null}, "Am2": {"Vzz_1e21_V_per_m2": null}, "Am3": {"Vzz_1e21_V_per_m2": null}, "O1": {"Vzz_1e21_V_per_m2": 5.28, "asymmetry": 0.21, "isotope": "17O", "quadrupole_coupling_size_MHz": 3.27, "highest_NQR_line_MHz": 0.973}, "O2": {"Vzz_1e21_V_per_m2": 5.62, "asymmetry": 0.28, "isotope": "17O", "quadrupole_coupling_size_MHz": 3.48, "highest_NQR_line_MHz": 1.03}, "O3": {"Vzz_1e21_V_per_m2": 5.06, "asymmetry": 0.04, "isotope": "17O", "quadrupole_coupling_size_MHz": 3.13, "highest_NQR_line_MHz": 0.939}, "O4": {"Vzz_1e21_V_per_m2": 4.99, "asymmetry": 0.27, "isotope": "17O", "quadrupole_coupling_size_MHz": 3.09, "highest_NQR_line_MHz": 0.915}, "O5": {"Vzz_1e21_V_per_m2": 5.49, "asymmetry": 0.23, "isotope": "17O", "quadrupole_coupling_size_MHz": 3.4, "highest_NQR_line_MHz": 1.01}, "O6": {"Vzz_1e21_V_per_m2": 4.89, "asymmetry": 0.37, "isotope": "17O", "quadrupole_coupling_size_MHz": 3.03, "highest_NQR_line_MHz": 0.885}, "O7": {"Vzz_1e21_V_per_m2": 4.97, "asymmetry": 0.31, "isotope": "17O", "quadrupole_coupling_size_MHz": 3.08, "highest_NQR_line_MHz": 0.907}, "O8": {"Vzz_1e21_V_per_m2": 5.6, "asymmetry": 0.61, "isotope": "17O", "quadrupole_coupling_size_MHz": 3.46, "highest_NQR_line_MHz": 0.977}}}, "ground_state": {"method": "r²SCAN", "program": "dft", "energy_above_hull_meV_per_atom": 30, "magnetic_order": "ferromagnetic"}, "notes_on_the_results": {"notes": ["In 10²¹ V/m², Vzz comes out as −28.8 (asymmetry 0.89) at Am1, −32.5 (asymmetry 0.73) at Am2 and −27.8 (asymmetry 0.80) at Am3. That isn't given as a value, since the f shell may be partly filled, and this calculation can't be relied on for which of its orbitals are filled.", "By Löwdin's projections, Ga1's p orbital along the axis of Vzz holds 0.45 electrons, and the two across it 0.45 each on average; Ga2's p orbital along the axis of Vzz holds 0.45 electrons, and the two across it 0.45 each on average. These counts move charge from anions to cations, so they compare only between sites with like neighbours, and to about 0.03 electron. In our tests an imbalance of under 0.2 electron followed the gradient poorly.", "Where the asymmetry is near 1, Vzz's sign and axis say little."]}, "run_times": {"this_property": ["r²SCAN single point with electric field gradients (20 atoms, 180 k-points, spin-polarised): 99 s on 16 vCPUs (Intel Xeon).", "r²SCAN single point (20 atoms, 180 k-points, spin-polarised): 2.0 min on 16 vCPUs (Intel Xeon).", "Together these used 58 vCPU-minutes."]}}